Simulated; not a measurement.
{"material": "amorphous TaYO₄ on GaSb", "family": "amorphous insulators on silicon, germanium and other cubic channels", "design": {"channel": "GaSb", "host": "Y", "guest": "Ta", "share": 0.5, "nitrogen": 0}, "what": "band alignment of amorphous TaYO₄ and GaSb(001), as the mean of 10 stacks", "method": "A stack is periodic, with two abrupt interfaces on GaSb(001), and has no native oxide, interlayer, hydrogen or fixed charge. Both of the channel's faces end in Ga. The insulator has just enough extra anions to take the electrons of the faces' cut bonds. The insulator was melted and quenched between the faces by the learned potential PET-MAD, with every mass set to 25 u, under restraints that keep the channel whole, its back bonds free of anions, the anions apart and the film unpolarised. Then r²SCAN relaxed it for up to about eight steps at one k-point, with the channel's inner planes held, and lined up the two sides by the potentials at their atoms. The insulator's edges are medians over 6 cells of the glass alone, which PET-MAD quenched and r²SCAN relaxed. They are from PBE0 with 1/ε∞ of exact exchange, in one snapshot of PET-MAD's zero-point and 300 K vibrations. The channel's edges are HSE06's at r²SCAN's lattice, with the valence edge raised as spin–orbit coupling raises r²SCAN's. The code is our DFT code, but for the channel's lattice and spin–orbit shift and the glass's ε∞, which are VASP's. The optical permittivity is from r²SCAN in VASP.", "check_against_measurements": {"summary": "This method failed its check, against internal photoemission from one group on 12 channels and photoemission from seven groups on silicon. Between channels, a change in the insulator's conduction edge over the channel's valence edge was 0.68 eV off (root mean square), where 0.5 was allowed and predicting no change gives 0.70. A change of insulator was 0.69 eV off for electrons, against 0.64, and 0.87 for holes, against 0.92. Without silica, both were about twice as far off as predicting no change. Against internal photoemission, the conduction edges of insulators other than silica lay 0.5 eV too low on silicon, on average, and 0.5 eV too high on germanium. Barriers for holes were 0.7 eV too high on average, and Al₂O₃'s and HfO₂'s on silicon 0.9 to 2.3 eV too high. Nine of the alloy channels weren't compared, SiGe among them. The channel's gap, which the barrier for electrons subtracts, is unchecked, as are the density, the permittivity and the bonds.", "properties": {}}, "caveats": ["The potential feels no long-range field, and it sets where the ions near the interface end up, and so the interface's dipole. Melting eight pairs again in r²SCAN moved their mean barriers by up to 0.7 eV, and the standard errors leave that out.", "A stack has a gap if r²SCAN gives it over 0.3 eV at its one k-point. The others are averaged in, and the mean is unsound if they are the majority.", "By our own rule, a cell is partly crystallised if its cations' strongest Bragg peak is over half a perfect crystal's. Glassy ones have 0.15 to 0.4 of it, and some lie between.", "The hybrid's gaps of these glasses can miss those of real films by about 2 eV either way. Silica's is 9.9 eV against a measured 8.9 (Afanas'ev and Stesmans, 2000)."], "percent_of_stacks_with_a_gap": 100.0, "channel_gap_ev": 0.516, "values": {"electron_barrier_ev": 1.841, "hole_barrier_ev": 3.574, "insulator_gap_ev": 5.931, "density_g_cm3": 6.546, "optical_permittivity": 3.909}, "standard_errors_of_sampling": {"electron_barrier_ev": 0.142, "hole_barrier_ev": 0.122, "insulator_gap_ev": 0.106, "density_g_cm3": 0.096, "optical_permittivity": 0.069}, "standard_deviation_between_stacks_ev": 0.331, "with_the_glass_edges_from": {"r2scan": {"electron_barrier_ev": 1.111, "hole_barrier_ev": 2.617}, "hse06": {"electron_barrier_ev": 1.486, "hole_barrier_ev": 3.306}, "dielectric_dependent_pbe0_at_rest": {"electron_barrier_ev": 1.911, "hole_barrier_ev": 3.74}}, "partly_crystallised_but_counted_with_the_rest": {"stacks": "0 of 10", "cells_of_the_glass": "0 of 6"}, "definitions": "The barrier for holes is the channel's valence edge less the insulator's, and that for electrons is the insulator's conduction edge less the channel's. By our own rule, the glass's valence edge passes over one filled level for every 20 anions, which in oxides usually puts it 0.2 to 0.7 eV under the highest, and with nitrogen can put it further. Its conduction edge passes over up to as many empty levels that are spread over fewer than ten atoms.", "run_times": ["r²SCAN and HSE06 on the channel's crystal in our DFT code (8 atoms): 64 s on 16 vCPUs (AMD EPYC).", "melt, quench and vibrations of the glass with PET-MAD, 6 runs (96 atoms): 1,339 to 1,531 s each on 4 vCPUs (AMD EPYC).", "r²SCAN relaxation of the glass in our DFT code, 6 runs (96 atoms): 94 to 526 s each on 16 vCPUs (AMD EPYC, Intel Xeon).", "levels of the glass in our DFT code, once with HSE06 and twice with dielectric-dependent PBE0, 6 runs (96 atoms): 187 to 313 s each on 16 vCPUs (AMD EPYC, Intel Xeon).", "melt and quench of the insulator on the channel with PET-MAD, 10 runs (250 atoms): 611 to 1,445 s each on 16 vCPUs (AMD EPYC, Intel Xeon).", "r²SCAN relaxation of the stack in our DFT code, 10 runs (250 atoms): 317 to 1,042 s each on 16 vCPUs (AMD EPYC, Intel Xeon)."]}